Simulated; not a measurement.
{"formula": "SrHf4S8", "space_group": "C2/m", "property": "electric field gradients and quadrupole couplings", "method": {"name": "r²SCAN+rVV10", "program": "dft", "known_error": "In our tests on 74 crystals, 83 quadrupole couplings of various elements lay typically 10% from the measured ones, and within 25% four times in five, though small ones can be far off."}, "notes": ["The gradients are for atoms at rest. Vzz is the tensor's principal value of largest size. A coupling is the size of eQVzz/h, for the isotope's tabulated quadrupole moment Q (Stone, IAEA, INDC(NDS)-0833, 2021). A site's number counts its element's sites in the structure's order.", "Spin–orbit coupling is left out, which can move the gradients at and beside Hf. In our tests it moved some heavy elements' by next to nothing, and Bi's in Bi₂Se₃ by over half."], "caution": "Some of these results are doubtful; see the notes after them.", "values": {"sites": {"Sr": {"Vzz_1e21_V_per_m2": -6.96, "asymmetry": 0.13, "isotope": "87Sr", "quadrupole_coupling_size_MHz": 51.3, "highest_NQR_line_MHz": 8.54}, "Hf1": {"Vzz_1e21_V_per_m2": -5.73, "asymmetry": 0.54, "isotope": "177Hf", "quadrupole_coupling_size_MHz": 467, "highest_NQR_line_MHz": 97.0}, "Hf2": {"Vzz_1e21_V_per_m2": -6.43, "asymmetry": 0.31, "isotope": "177Hf", "quadrupole_coupling_size_MHz": 524, "highest_NQR_line_MHz": 111}, "S1": {"Vzz_1e21_V_per_m2": 0.76, "asymmetry": 0.48, "Vzz_axis": "at 74° to its shortest bond (to Hf)", "isotope": "33S", "quadrupole_coupling_size_MHz": 1.28, "highest_NQR_line_MHz": 0.666}, "S2": {"Vzz_1e21_V_per_m2": -0.47, "asymmetry": 0.16, "Vzz_axis": "towards a neighbouring Hf", "isotope": "33S", "quadrupole_coupling_size_MHz": 0.793, "highest_NQR_line_MHz": 0.398}, "S3": {"Vzz_1e21_V_per_m2": -0.85, "asymmetry": 0.97, "isotope": "33S", "quadrupole_coupling_size_MHz": 1.42, "highest_NQR_line_MHz": 0.816}}}, "structure": {"cell": {"a": 12.45, "b": 7.191, "c": 9.471, "beta": 130.22}, "sites": [["Sr", "2a", 0, 0, 0], ["Hf", "4h", 0, 0.2557, 0.5], ["Hf", "4i", 0.258, 0, 0.5123], ["S", "4i", 0.0138, 0, 0.6992], ["S", "4i", 0.4783, 0, 0.2893], ["S", "8j", 0.2317, 0.2469, 0.2925]], "relaxed_in": "r²SCAN+rVV10", "starting_structure": "a calculated one from the Alexandria database"}, "ground_state": {"method": "r²SCAN+rVV10", "program": "dft", "energy_above_hull_meV_per_atom": 24, "magnetic_order": "none"}, "notes_on_the_results": {"notes": ["At S3, a coarser mesh of k-points changes the gradient by 5%.", "By Löwdin's projections, S1's p orbital along the axis of Vzz holds 1.55 electrons, and the two across it 1.57 each on average; S2's p orbital along the axis of Vzz holds 1.55 electrons, and the two across it 1.54 each on average; S3's p orbital along the axis of Vzz holds 1.56 electrons, and the two across it 1.56 each on average. These counts move charge from anions to cations, so they compare only between sites with like neighbours, and to about 0.03 electron. In our tests an imbalance of under 0.2 electron followed the gradient poorly.", "At Sr, Hf1 and Hf2, a coarser mesh of k-points may change the gradient by up to a quarter, or by 0.04 × 10²¹ V/m² where it is small.", "Where the asymmetry is near 1, Vzz's sign and axis say little.", "The remaining notes are on the crystal's structure and ground state.", "Another structure of this formula, one built by analogy with a form of BaHf₄S₈, in space group R-3m, lies 15 meV per atom below the crystal."]}, "run_times": {"this_property": ["r²SCAN+rVV10 single point with electric field gradients, 2 runs (13 atoms): 17 s (294 k-points) and 36 s (648 k-points) on 16 vCPUs (AMD EPYC).", "r²SCAN+rVV10 single point (13 atoms, 294 k-points): 33 s on 16 vCPUs (AMD EPYC).", "Together these used 23 vCPU-minutes."]}}